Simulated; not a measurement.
{"formula": "CeRuPO", "space_group": "P4/nmm", "property": "Bader charges", "method": {"name": "r²SCAN, with Bader's analysis of the density", "program": "our DFT code", "known_error": "In our tests on over 100 crystals, our DFT code's and VASP's mean charges of an element differed by 0.01 e in the median, and by about 0.3 e at most, in perchlorates, where our DFT code's match a calculation with all the electrons."}, "notes": ["A Bader charge is not an oxidation state: in a salt it's usually smaller, and in an alloy it also counts how the atoms share the space.", "Our own script averages the atoms' charges, and gives any maximum of the density on a bond between two like atoms of a non-metal or metalloid to those atoms.", "Electrons between the atoms, as in an electride, count as an atom's unless the density has a maximum there.", "The remaining notes are on the crystal's structure and ground state.", "r²SCAN leaves the 4f electron of trivalent Ce at the Fermi level, which can make an insulator a metal. A partly filled 4f shell has several states in r²SCAN, and a calculation can end in one that is up to 0.1 eV per atom above the lowest.", "r²SCAN can give a metal moments that are too large, or that the real one lacks, and can choose the wrong order."], "structure": {"origin_choice": 2, "cell": {"a": 4.004, "c": 8.097}, "sites": [["Ce", "2c", 0.25, 0.25, 0.3502], ["Ru", "2a", 0.75, 0.25, 0], ["P", "2c", 0.25, 0.25, 0.8565], ["O", "2b", 0.75, 0.25, 0.5]], "relaxed_in": "r²SCAN", "starting_structure": "a calculated one from the Materials Project"}, "values": {"mean_charges_e": {"Ce": 2.04, "Ru": -0.18, "P": -0.56, "O": -1.3}, "mean_basin_volumes_Å3": {"Ce": 17.7, "Ru": 16.4, "P": 18.4, "O": 12.4}}, "ground_state": {"method": "r²SCAN", "program": "our DFT code", "energy_above_hull_meV_per_atom": 0, "magnetic_order": "ferromagnetic"}, "run_times": {"this_property": ["Our DFT code, r²SCAN single point with Bader charges (8 atoms, 864 k-points, spin-polarised): 2.2 min on 4 vCPUs (AMD EPYC)."]}}